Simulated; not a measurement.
{"material": "amorphous SiO₂/largely crystalline HfO₂ with an oxide layer of Mg, at 10.9×10¹⁴ cations/cm²", "family": "thinner and thicker dipole layers between amorphous silica and largely crystalline hafnia", "design": {"dopant": "Mg", "codopant": null, "share": 50, "cations": 12}, "added_cations_1e14_per_cm2": {"Mg": 10.88}, "method": "Learned potentials made this structure. NEP89 quenched the two films, and PET-MAD relaxed them, and then, with every mass set to 25 u, melted the middle of the stack at 5000 K, held it at 3200 K for 4.5 ps, cooled it to 1400 K in 9 ps and then to 100 K, and relaxed it. r²SCAN at 500 eV (PAW, Γ point, dipole correction) then relaxed it for up to 12 steps, towards 0.12 eV/Å. Atoms tagged 0 stayed where the potentials put them, and those tagged 2 moved as one body. The undoped stacks' and crystalline oxides' values were calculated beforehand in the DFT code, with the same PAW files. A threshold shift is the vacuum step of a blank, which is the same stack with a layer of HfO₂, less this stack's. The blank's layer has as many cations as this one. What HSE06 adds to the blank is taken from a blank with eight. No cell was tested for whether bonds still join the silica to the hafnia.", "check_against_measurements": "At this dose the method failed its check. With La, Al and Y, mean shifts from the blank were 0.37 V off, where predicting no shift gives 0.29, though the three came out in the measured order. From the stack with no layer, which wasn't the check's zero, they were 0.20 V off. The measured values were interpolated or scaled from other doses, and the other elements and quantities are unchecked at this one. Measured with Mg alone, in other stacks: −0.2 V (Ritzenthaler et al., ICICDT 2015) and −0.5 V (Sato et al., VLSI Symposium 2008), both at unknown doses.", "limits": "There is no silicon channel, gate metal or fixed charge, and the layer was put at the interface by hand. The potentials have no explicit long-range electrostatics. PET-MAD's energies favour large dipoles more than r²SCAN's do, so it probably exaggerates differences between layers. The slab's free faces can set its gap. The melt's height is fixed by an assumed volume for each oxide, which the added thickness mostly repeats.", "note": "This is one small glass. Its step scatters from glass to glass by 0.6 to 1.2 V, depending on the layer, so only the mean of many is a prediction. A state's shares are as the DFT code divides it among the atoms, and another division would give other shares.", "zero_of_the_shifts": "The blank only adds HfO₂ to HfO₂, which should shift nothing, yet its vacuum step lies 0.41 ± 0.05 V from that of the stack with no layer, for an unknown cause. So the zero of these shifts is unsure by about that much, and those from the blank were mostly more negative than the measured ones.", "threshold_shift_of_all_cells_V": {"mean": -0.498, "standard_error": 0.091, "cells": 128, "mean_from_the_stack_with_no_layer": -0.088}, "r2SCAN": {"vacuum_step_hafnia_less_silica_eV": -2.023, "slab_gap_eV": 3.715, "highest_filled_state_shares": {"O": 0.95, "Si": 0.04, "Hf": 0.0, "Mg": 0.02}, "lowest_empty_state_shares": {"O": 0.39, "Si": 0.0, "Hf": 0.61, "Mg": 0.0}, "threshold_shift_V": 1.279, "largest_force_left_eV_per_angstrom": 0.073, "dopants": {"Mg": {"effective_coordination_number": 3.78, "oxygen_bond_angstrom": 1.999, "share_of_its_oxygens_on_Si": 0.64, "share_of_its_oxygens_on_Hf": 0.39}}, "Si_O_Si_bridges": 39, "oxygens_on_one_Si": 18, "O_O_bonds": 0}, "structure_from_the_learned_potentials": {"cell_angstrom": [10.5, 10.5, 29.0], "elements": "O O O Si O Si O Si O O O Si Si O Si O Si O O Si O O O Si Si O O O Si Si O Si O Si O Si O Si O Si O O Si O Si O O O O Si O O O O O O O O O O Si O Si O Si O O O O O Si O Hf Hf O Hf O O O O O O Hf O Hf Hf O Hf O Hf O O O O O Hf Hf Hf O O Hf O Hf O O O O Hf Hf O O O Hf O O O Hf O O Hf O O O Hf O O O O O O Hf O Hf O O O Hf O O Hf O O Hf O Mg O Mg O Mg O Mg O Mg Mg O O O O O O Mg Mg Mg O Mg Mg O Mg", "tags": "111010011010001111101001000000111001010101100100101101010011110010001110222112122122121111221112111212121121212122121122212221212111212212121221111111111111111111111111", "positions_angstrom": [[2.632, 5.659, 10.083], [5.729, 7.385, 13.15], [4.67, 0.481, 10.009], [3.048, 6.274, 8.591], [7.105, 5.448, 12.363], [3.704, 4.766, 6.126], [3.866, 1.414, 7.637], [5.223, 7.878, 14.69], [0.655, 9.198, 13.027], [5.513, 8.206, 5.511], [5.792, 2.134, 13.93], [8.765, 9.824, 6.444], [5.03, 0.634, 8.453], [2.208, 0.648, 5.688], [3.418, 0.131, 10.987], [7.712, 2.955, 12.184], [5.714, 7.563, 9.135], [0.16, 8.846, 10.219], [8.524, 1.62, 9.968], [8.962, 6.721, 6.635], [6.876, 0.39, 12.487], [8.94, 5.704, 7.915], [10.147, 10.12, 5.6], [5.7, 6.224, 12.006], [7.987, 1.631, 8.431], [7.657, 6.452, 5.665], [0.04, 3.918, 9.072], [5.44, 9.821, 7.562], [5.764, 9.775, 5.955], [8.961, 4.293, 8.712], [2.675, 1.559, 11.309], [8.096, 4.377, 11.559], [0.494, 0.857, 9.574], [3.611, 1.467, 6.036], [2.461, 5.691, 5.523], [9.894, 7.516, 15.65], [8.666, 0.412, 7.634], [9.948, 1.364, 10.662], [1.766, 6.825, 7.77], [1.072, 9.872, 9.31], [6.324, 6.992, 7.709], [7.908, 4.412, 9.968], [1.706, 2.441, 12.236], [6.371, 1.542, 8.504], [6.106, 6.777, 6.103], [9.576, 0.191, 11.74], [8.414, 3.063, 7.782], [5.112, 5.533, 5.7], [3.828, 9.946, 12.358], [1.471, 6.856, 6.161], [6.467, 8.815, 9.745], [2.508, 9.723, 9.998], [4.819, 0.511, 5.36], [4.407, 5.258, 12.238], [8.879, 8.308, 7.04], [8.459, 1.669, 14.311], [3.632, 4.993, 7.747], [3.628, 3.132, 5.714], [9.522, 5.048, 11.916], [8.803, 8.273, 11.977], [10.159, 9.132, 11.763], [5.758, 6.514, 10.437], [1.202, 9.896, 6.106], [1.726, 8.403, 5.626], [7.24, 1.786, 13.202], [1.096, 9.805, 7.71], [4.09, 7.516, 8.79], [7.354, 10.024, 5.627], [5.671, 9.433, 14.786], [2.096, 4.028, 11.955], [2.868, 5.483, 11.723], [10.402, 6.494, 5.893], [4.115, 9.407, 23.206], [9.372, 9.402, 23.219], [5.261, 0.654, 23.64], [3.173, 9.383, 19.466], [1.698, 4.084, 19.951], [0.335, 2.402, 21.822], [1.758, 7.592, 19.963], [5.587, 5.906, 21.822], [5.258, 4.157, 23.636], [4.23, 7.586, 19.584], [4.111, 5.904, 23.206], [8.117, 2.403, 21.636], [8.048, 2.645, 16.088], [1.452, 0.654, 22.104], [6.94, 4.234, 20.028], [5.861, 0.6, 18.174], [1.888, 9.342, 17.953], [8.31, 6.042, 19.579], [0.338, 9.404, 21.823], [8.113, 5.906, 21.635], [1.814, 0.693, 19.891], [9.495, 4.44, 19.408], [4.237, 4.164, 19.694], [1.447, 7.653, 22.1], [5.691, 4.212, 18.287], [3.209, 2.352, 19.474], [6.865, 7.64, 19.942], [2.821, 0.659, 23.579], [0.783, 0.556, 17.949], [0.014, 7.649, 23.634], [2.98, 5.892, 19.43], [5.257, 7.655, 23.637], [7.045, 5.892, 18.003], [7.261, 0.688, 19.783], [8.076, 0.655, 23.597], [5.65, 7.604, 18.122], [4.112, 2.404, 23.208], [4.786, 2.378, 17.896], [2.86, 5.901, 21.617], [4.445, 5.845, 17.766], [1.449, 4.152, 22.101], [2.866, 9.415, 21.619], [6.665, 4.114, 15.847], [5.592, 9.407, 21.827], [8.42, 2.631, 19.626], [3.114, 4.078, 15.41], [2.818, 4.156, 23.575], [9.369, 2.4, 23.218], [0.332, 5.901, 21.818], [9.466, 7.597, 19.821], [8.072, 7.655, 23.592], [6.703, 4.155, 22.118], [0.014, 4.151, 23.636], [0.64, 0.926, 16.027], [2.865, 2.402, 21.618], [10.061, 2.026, 18.797], [2.818, 7.656, 23.569], [9.832, 9.815, 18.476], [8.306, 9.243, 19.513], [7.14, 9.135, 17.872], [9.367, 5.9, 23.217], [1.677, 5.65, 17.823], [8.071, 4.154, 23.592], [8.121, 9.412, 21.636], [0.532, 3.959, 18.156], [0.019, 0.652, 23.639], [3.678, 7.449, 14.882], [6.707, 0.656, 22.121], [0.974, 7.284, 15.321], [5.592, 2.405, 21.828], [6.702, 7.656, 22.118], [9.566, 7.073, 17.195], [7.599, 5.93, 16.091], [6.138, 7.278, 15.934], [2.627, 5.97, 15.961], [9.322, 9.057, 15.338], [10.372, 0.1, 14.437], [1.959, 2.483, 17.785], [8.805, 6.588, 12.899], [8.902, 6.516, 14.777], [5.152, 0.219, 13.468], [0.434, 7.912, 18.455], [4.359, 0.654, 19.716], [7.048, 0.884, 16.514], [0.189, 2.532, 11.517], [4.676, 9.447, 17.898], [7.333, 2.839, 18.026], [2.052, 6.599, 12.445], [4.92, 3.596, 14.922], [7.354, 9.507, 11.252], [0.521, 4.527, 10.762], [9.776, 3.602, 16.553], [2.04, 7.965, 13.766], [7.432, 9.529, 15.875], [1.552, 1.946, 13.72], [1.796, 2.554, 15.546]]}, "structure_after_r2SCAN": {"cell_angstrom": [10.5, 10.5, 29.0], "elements": "O O O Si O Si O Si O O O Si Si O Si O Si O O Si O O O Si Si O O O Si Si O Si O Si O Si O Si O Si O O Si O Si O O O O Si O O O O O O O O O O Si O Si O Si O O O O O Si O Hf Hf O Hf O O O O O O Hf O Hf Hf O Hf O Hf O O O O O Hf Hf Hf O O Hf O Hf O O O O Hf Hf O O O Hf O O O Hf O O Hf O O O Hf O O O O O O Hf O Hf O O O Hf O O Hf O O Hf O Mg O Mg O Mg O Mg O Mg Mg O O O O O O Mg Mg Mg O Mg Mg O Mg", "tags": "111010011010001111101001000000111001010101100100101101010011110010001110222112122122121111221112111212121121212122121122212221212111212212121221111111111111111111111111", "positions_angstrom": [[2.651, 5.638, 10.075], [5.742, 7.375, 13.054], [4.689, 0.442, 10.006], [3.048, 6.274, 8.591], [7.136, 5.428, 12.329], [3.704, 4.766, 6.126], [3.866, 1.414, 7.637], [5.261, 7.868, 14.589], [0.72, 9.196, 12.944], [5.513, 8.206, 5.511], [5.828, 2.095, 13.834], [8.765, 9.824, 6.444], [5.03, 0.634, 8.453], [2.208, 0.648, 5.688], [3.429, 0.09, 10.961], [7.733, 2.932, 12.131], [5.712, 7.536, 9.125], [0.172, 8.815, 10.169], [8.547, 1.616, 9.957], [8.962, 6.721, 6.635], [6.893, 0.348, 12.387], [8.94, 5.704, 7.915], [10.147, 10.12, 5.6], [5.728, 6.182, 11.952], [7.987, 1.631, 8.431], [7.657, 6.452, 5.665], [0.04, 3.918, 9.072], [5.44, 9.821, 7.562], [5.764, 9.775, 5.955], [8.961, 4.293, 8.712], [2.705, 1.531, 11.245], [8.117, 4.353, 11.525], [0.528, 0.836, 9.569], [3.611, 1.467, 6.036], [2.461, 5.691, 5.523], [9.94, 7.502, 15.545], [8.666, 0.412, 7.634], [9.972, 1.348, 10.635], [1.766, 6.825, 7.77], [1.094, 9.851, 9.294], [6.324, 6.992, 7.709], [7.893, 4.412, 9.947], [1.742, 2.401, 12.18], [6.371, 1.542, 8.504], [6.106, 6.777, 6.103], [9.592, 0.158, 11.694], [8.414, 3.063, 7.782], [5.112, 5.533, 5.7], [3.804, 9.904, 12.345], [1.471, 6.856, 6.161], [6.473, 8.767, 9.753], [2.525, 9.68, 9.979], [4.819, 0.511, 5.36], [4.454, 5.194, 12.221], [8.879, 8.308, 7.04], [8.499, 1.598, 14.194], [3.632, 4.993, 7.747], [3.628, 3.132, 5.714], [9.551, 5.001, 11.878], [8.849, 8.244, 11.929], [10.198, 9.11, 11.711], [5.751, 6.441, 10.385], [1.202, 9.896, 6.106], [1.726, 8.403, 5.626], [7.269, 1.732, 13.105], [1.096, 9.805, 7.71], [4.09, 7.516, 8.79], [7.354, 10.024, 5.627], [5.728, 9.415, 14.691], [2.141, 3.986, 11.927], [2.913, 5.436, 11.706], [10.402, 6.494, 5.893], [4.157, 9.396, 23.033], [9.414, 9.391, 23.045], [5.304, 0.643, 23.467], [3.215, 9.37, 19.296], [1.736, 4.066, 19.782], [0.378, 2.391, 21.648], [1.79, 7.573, 19.789], [5.63, 5.894, 21.648], [5.3, 4.145, 23.462], [4.259, 7.571, 19.42], [4.153, 5.892, 23.032], [8.16, 2.391, 21.462], [8.069, 2.644, 15.929], [1.495, 0.643, 21.93], [6.974, 4.22, 19.862], [5.885, 0.57, 18.013], [1.922, 9.34, 17.8], [8.358, 6.039, 19.405], [0.381, 9.392, 21.65], [8.155, 5.894, 21.461], [1.858, 0.688, 19.725], [9.529, 4.432, 19.244], [4.272, 4.15, 19.537], [1.49, 7.641, 21.926], [5.719, 4.198, 18.131], [3.253, 2.343, 19.305], [6.898, 7.62, 19.772], [2.864, 0.647, 23.406], [0.807, 0.548, 17.815], [0.057, 7.637, 23.46], [3.008, 5.876, 19.252], [5.3, 7.643, 23.464], [7.076, 5.864, 17.844], [7.293, 0.679, 19.614], [8.118, 0.643, 23.424], [5.68, 7.58, 17.966], [4.154, 2.392, 23.035], [4.824, 2.359, 17.74], [2.903, 5.889, 21.443], [4.472, 5.826, 17.617], [1.491, 4.141, 21.928], [2.909, 9.403, 21.445], [6.696, 4.107, 15.658], [5.635, 9.396, 21.653], [8.445, 2.627, 19.452], [3.16, 4.065, 15.264], [2.86, 4.144, 23.401], [9.412, 2.388, 23.045], [0.375, 5.89, 21.645], [9.495, 7.601, 19.687], [8.115, 7.643, 23.418], [6.745, 4.143, 21.944], [0.057, 4.14, 23.462], [0.66, 0.923, 15.911], [2.907, 2.39, 21.444], [10.099, 2.025, 18.656], [2.861, 7.645, 23.396], [9.853, 9.817, 18.334], [8.327, 9.231, 19.348], [7.164, 9.114, 17.71], [9.409, 5.889, 23.044], [1.711, 5.614, 17.654], [8.114, 4.142, 23.418], [8.164, 9.4, 21.462], [0.561, 3.944, 17.996], [0.061, 0.64, 23.465], [3.721, 7.457, 14.798], [6.749, 0.644, 21.947], [1.016, 7.278, 15.212], [5.634, 2.393, 21.654], [6.744, 7.644, 21.945], [9.603, 7.059, 17.087], [7.637, 5.899, 15.948], [6.173, 7.235, 15.804], [2.643, 5.953, 15.794], [9.376, 9.041, 15.222], [10.422, 0.102, 14.314], [2.003, 2.47, 17.622], [8.863, 6.56, 12.814], [8.953, 6.501, 14.676], [5.181, 0.192, 13.382], [0.456, 7.927, 18.315], [4.402, 0.64, 19.56], [7.098, 0.876, 16.392], [0.219, 2.504, 11.496], [4.7, 9.426, 17.733], [7.371, 2.856, 17.852], [2.102, 6.549, 12.436], [4.956, 3.632, 14.707], [7.434, 9.473, 11.184], [0.568, 4.515, 10.74], [9.789, 3.603, 16.406], [2.11, 7.984, 13.68], [7.502, 9.535, 15.738], [1.602, 1.872, 13.652], [1.87, 2.535, 15.444]]}, "run_times": ["melt and quench of 2 cells with the learned potential PET-MAD, 64 runs (168 atoms): 2,048 to 5,435 s each on 4 vCPUs (AMD EPYC, Intel Xeon).", "r²SCAN relaxation, 128 runs (168 atoms): 111 to 1,016 s each on 16 vCPUs (AMD EPYC, Intel Xeon).", "HSE06 single point, 4 runs (168 atoms): 385 to 671 s each on 16 vCPUs (AMD EPYC, Intel Xeon)."]}